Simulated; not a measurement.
{"formula": "RaHfTeO6", "space_group": "P-31c", "property": "relaxed structure and formation energy", "method": {"name": "r²SCAN", "program": "dft", "known_error": "On oxides and halides in our tests, it missed measured formation enthalpies by 0.07 eV per atom and volumes by 1% on average."}, "notes": ["A learned potential took the relaxation's first steps, and DFT finished it. No distortion of lower symmetry was looked for, except any that an order of spins or orbitals brings, so the crystal may be unstable against one.", "The values with spin–orbit coupling rest on a further run, with no atom moved. All the others leave it out.", "The hull is built from a list of measured and predicted phases of these elements, in the same method. Most of those were relaxed by a learned potential and then loosely by DFT, which in a few left the potential's cell as it was.", "In our tests the cohesive energies of 22 transition metals missed by 0.4 eV per atom on average, and a compound carries its elements' errors in proportion.", "The formation energy is relative to bcc Ra, hcp Hf, trigonal Te and O₂ molecules.", "Our list of phases has no other structure of this formula, so none was compared.", "Nearly all the compounds of Ra from which the hull is built are copies of like elements' compounds, so a missing competing phase is likelier than usual.", "Radium has no stable isotope, so this crystal is radioactive.", "The gap in r²SCAN is typically 20 to 30% too narrow, by our tests."], "structure": {"cell": {"a": 5.436, "c": 11.746}, "sites": [["Ra", "2b", 0, 0, 0], ["Hf", "2c", "1/3", "2/3", 0.25], ["Te", "2d", "2/3", "1/3", 0.25], ["O", "12i", 0.021, 0.4006, 0.6555]], "relaxed_in": "r²SCAN", "before_relaxation": {"source": "a guess, made by putting other elements into another crystal's structure, with its cell estimated from like compounds, by learned potentials and a fit to DFT's volumes", "space_group": "P-31c", "cell": {"a": 5.482, "c": 11.532}, "sites": [["Ra", "2b", 0, 0, 0], ["Hf", "2c", "1/3", "2/3", 0.25], ["Te", "2d", "2/3", "1/3", 0.25], ["O", "12i", 0.0187, 0.4007, 0.6532]]}}, "values": {"formation_energy_eV_per_atom": -2.535, "energy_above_hull_meV_per_atom": 0, "cohesive_energy_eV_per_atom": 5.55, "band_gap_eV": 3.35, "gap_is_direct": true, "least_direct_gap_eV": 3.35, "density_g_per_cm3": 6.94, "volume_Å3_per_atom": 16.7, "magnetic_order": "none", "formation_energy_with_spin_orbit_eV_per_atom": -2.525, "band_gap_with_spin_orbit_eV": 3.3, "least_direct_gap_with_spin_orbit_eV": 3.3, "dimensions_of_bonding": 3, "is_polar": false, "nearest_neighbours_Å": {"Te–O": 1.94, "Hf–O": 2.09, "Ra–O": 2.8}, "neighbours": {"Ra": "6 O at 2.80 Å [RaO₆ octahedron, angles 82 to 98°]", "Hf": "6 O at 2.09 Å [HfO₆ octahedron, angles 74 to 99°]", "Te": "6 O at 1.94 Å [TeO₆ octahedron, angles 81 to 99°]", "O": "1 Te at 1.94 Å, 1 Hf at 2.09 Å (Te–O–Hf 102°) and 1 Ra at 2.80 Å"}, "lowest_mixture_of_other_formulas": [{"formula": "RaTeO4", "space_group": "Pbcn", "share_of_atoms": 0.667, "formation_energy_eV_per_atom": -1.898, "structure_is_by_analogy": true}, {"formula": "HfO2", "space_group": "P2_1/c", "share_of_atoms": 0.333, "formation_energy_eV_per_atom": -3.802, "structure_is_from": "the Materials Project"}], "energy_above_that_mixture_meV_per_atom": -2}, "notes_on_the_results": {"notes": ["Through its 6 O, Ra shares corners with 6 Hf and 6 Te. Through its 6 O, Hf shares edges with 3 Te, and corners with 6 Ra. Through its 6 O, Te shares edges with 3 Hf, and corners with 6 Ra.", "The relaxed crystal is itself among the listed phases, one built by analogy with a form of BaHfTeO₆.", "No moments survive from a start with parallel spins.", "The band gap is direct, at Γ."]}, "run_times": {"relaxation_and_ground_state": ["The learned potential PET-MAD, first guess at the structure, which DFT may not use (18 atoms): 12 s on 4 vCPUs (AMD EPYC).", "r²SCAN single point, 3 runs (18 atoms): from 14 s (32 k-points) to 55 s (48 k-points, spin-polarised) on 4 vCPUs (Intel Xeon), summing to 1.7 min.", "r²SCAN relaxation (18 atoms, 48 k-points, 7 steps): 98 s on 4 vCPUs (Intel Xeon).", "r²SCAN single point with band energies, 2 runs (18 atoms, 48 k-points): 18 s (bands at 3 k-points) and 30 s (bands at 35 k-points) on 4 vCPUs (Intel Xeon).", "r²SCAN+SOC single point with band energies (18 atoms, 32 k-points, bands at 7 k-points): 75 s on 16 vCPUs (Intel Xeon).", "Together these used 37 vCPU-minutes."]}}